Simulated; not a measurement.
{"formula": "RbMnCl3", "space_group": "P6_3/mmc", "property": "altermagnetism and spin splitting", "method": {"name": "r²SCAN+U+rVV10 (U = 1.7 eV on Mn)", "program": "dft", "known_error": "Its classing of a given order agreed with a second analysis for all 137 antiferromagnets in our tests, and r²SCAN overstated the largest splitting by 40% in the one metal that we set against photoemission (Yang et al., arXiv:2405.12575)."}, "notes": ["In the calculated order, spins are opposed in all of the Mn2–Mn2 pairs at 3.15 Å. An element's sites are numbered as they come in the structure. The real crystal's pattern can be another.", "The remaining notes are on the crystal's structure and ground state.", "In our tests on five chlorides and bromides, the gap in r²SCAN with a U was up to 1.5 eV too narrow.", "r²SCAN+U+rVV10 can choose the wrong magnetic order, or give one to a crystal that really has none."], "structure": {"cell": {"a": 7.115, "c": 17.742}, "sites": [["Rb", "2b", 0, 0, 0.25], ["Rb", "4f", "1/3", "2/3", 0.086], ["Mn", "2a", 0, 0, 0], ["Mn", "4f", "1/3", "2/3", 0.6614], ["Cl", "6h", 0.5042, 0.0084, 0.25], ["Cl", "12k", 0.1659, 0.3318, 0.5821]], "relaxed_in": "r²SCAN+U+rVV10 (U = 1.7 eV on Mn)", "starting_structure": "a calculated one from the Materials Project"}, "values": {"is_altermagnet": true, "largest_spin_moment_within_a_sphere_μB": 4.44, "wave_type": "g", "mean_splitting_in_the_top_1_eV_of_filled_states_eV": 0.004, "mean_splitting_in_the_bottom_1_eV_of_empty_states_eV": 0.002, "largest_splitting_in_those_filled_states_eV": 0.029, "is_clearly_below_other_sorts_of_order": true, "best_other_order_less_best_altermagnet_meV_per_magnetic_atom": 7.0}, "measured": ["Measured on RbMnCl3 (phase not stated): ordered moment 4.2 μB (for Mn, 4.2 K, from (102) magnetic line, neutron diffraction).", "Measured on RbMnCl3 (phase not stated): ordered moment 3.9 μB (for Mn, 4.2 K, from (100)+(003)+(101) magnetic lines, neutron diffraction)."], "ground_state": {"method": "r²SCAN+U+rVV10", "program": "dft", "energy_above_hull_meV_per_atom": 0, "magnetic_order": "antiferromagnetic"}, "notes_on_the_results": {"notes": ["It is an altermagnet, of g-wave type. No translation or inversion takes one spin's atoms to the other's, but a sixfold screw rotation does. So the two spins' bands are split, with a sign that changes across four surfaces through Γ. Of the orders that were searched, the best that isn't an altermagnet lies 7 meV per Mn higher. That compares the best order of each sort on the structure and k-points of the search's rougher runs, and so leaves out what each gains by relaxing. An order that alternates from cell to cell is no altermagnet. For each of the 3 distinct ways to double the cell, the one that is most like this order was also run, with no atom moved from this order's own relaxed structure. The lowest of those, which alternates across the (001) planes, lies 7.2 meV per Mn higher. The energy that is given for the best other order counts the lowest of the doubled cells too.", "The splittings leave out spin–orbit coupling, and are between each band and the same band of the other spin at its k-point. A mean splitting is over a mesh of 251 k-points that is skewed to keep off the planes where symmetry allows no splitting. The largest splitting found in the top 1 eV of the filled states is 0.029 eV, between −0.88 and −0.85 eV from the valence top, at a point near k = (0.29, 0.02, 0.25). Bands are paired in order of energy, which understates a splitting where they cross. Here k is in the reciprocal axes of the conventional cell."]}, "run_times": {"this_property": ["r²SCAN+U+rVV10 single point with band energies (30 atoms, 81 k-points, bands at 125 k-points, spin-polarised): 2.1 min on 16 vCPUs (AMD EPYC).", "r²SCAN+U+rVV10 single point, 4 runs (spin-polarised): from 16 s (30 atoms, 32 k-points) to 40 s (60 atoms, 16 k-points) on 16 vCPUs (AMD EPYC), summing to 1.9 min.", "Together these used 64 vCPU-minutes."]}}